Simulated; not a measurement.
{"formula": "LiCaAlH6", "space_group": "P-31c", "property": "relaxed structure and formation energy", "method": {"name": "r²SCAN", "program": "dft", "known_error": "On compounds other than oxides and halides in our tests, it missed measured formation enthalpies by 0.06 eV per atom and volumes by 1.6% on average. Its competing phases and elements may have used any of our builds. Put on one zero, their energies agreed within 0.13 meV per atom in nine of ten, but about one magnetic run in fifty ended in another state."}, "notes": ["A learned potential took the relaxation's first steps, and DFT finished it. No distortion of lower symmetry was looked for, except any that an order of spins or orbitals brings, so the crystal may be unstable against one.", "The hull is built from a list of measured and predicted phases of these elements, in the same method. Most of those were relaxed by a learned potential and then loosely by DFT, which in a few left the potential's cell as it was.", "The formation energy leaves out zero-point energy, which matters with so much hydrogen.", "The formation energy is relative to bcc Li, fcc Ca, fcc Al and H₂ molecules.", "Our list of phases has no other structure of this formula, so none was compared.", "The gap in r²SCAN is typically 20 to 30% too narrow, by our tests."], "values": {"formation_energy_eV_per_atom": -0.385, "energy_above_hull_meV_per_atom": 10, "cohesive_energy_eV_per_atom": 2.75, "band_gap_eV": 3.27, "gap_is_direct": false, "least_direct_gap_eV": 3.41, "density_g_per_cm3": 1.43, "volume_Å3_per_atom": 10.33, "magnetic_order": "none", "dimensions_of_bonding": 3, "is_polar": false, "nearest_neighbours_Å": {"Al–H": 1.73, "Li–H": 1.9, "Ca–H": 2.23}, "neighbours": {"Li": "6 H at 1.90 Å [LiH₆ octahedron, angles 76 to 95°]", "Ca": "6 H at 2.23 Å [CaH₆ octahedron]", "Al": "6 H at 1.73 Å [AlH₆ octahedron, angles 85 to 95°]", "H": "1 Al at 1.73 Å, 1 Li at 1.90 Å and 1 Ca at 2.23 Å"}, "shortest_distances_of_other_pairs_Å": {"Li–Al": 2.77, "Li–Ca": 3.62, "Ca–Al": 3.62}, "lowest_mixture_of_other_formulas": [{"formula": "CaAlH5", "space_group": "P2_1/c", "share_of_atoms": 0.778, "formation_energy_eV_per_atom": -0.374, "structure_is_from": "the Materials Project"}, {"formula": "LiH", "space_group": "Fm-3m", "share_of_atoms": 0.222, "formation_energy_eV_per_atom": -0.468, "structure_is_from": "the Materials Project"}], "energy_above_that_mixture_meV_per_atom": 10}, "structure": {"cell": {"a": 4.795, "c": 9.342}, "sites": [["Li", "2c", "1/3", "2/3", 0.25], ["Ca", "2b", 0, 0, 0], ["Al", "2d", "2/3", "1/3", 0.25], ["H", "12i", 0.026, 0.3835, 0.6436]], "relaxed_in": "r²SCAN", "before_relaxation": {"source": "a calculated one from the Alexandria database", "space_group": "P-31c", "cell": {"a": 4.782, "c": 9.298}, "sites": [["Li", "2c", "1/3", "2/3", 0.25], ["Ca", "2b", 0, 0, 0], ["Al", "2d", "2/3", "1/3", 0.25], ["H", "12i", 0.0233, 0.3833, 0.6423]]}}, "notes_on_the_results": {"notes": ["Through its 6 H, Li shares edges with 3 Al, and corners with 6 Ca. Through its 6 H, Ca shares corners with 6 Li and 6 Al. Through its 6 H, Al shares edges with 3 Li, and corners with 6 Ca.", "No moments survive from a start with parallel spins.", "The band gap is indirect, from a point near k = (0.67, −0.33, 0.06) to Γ. The least direct gap lies at Γ. Here k is in the reciprocal axes of the conventional cell."]}, "run_times": {"relaxation_and_ground_state": ["The learned potential PET-MAD, first guess at the structure, which DFT may not use (18 atoms): 9 s on 4 vCPUs (AMD EPYC).", "r²SCAN single point, 2 runs (18 atoms): 11 s (75 k-points, spin-polarised) and 14 s (256 k-points) on 4 vCPUs (Intel Xeon).", "r²SCAN relaxation (18 atoms, 75 k-points, 6 steps): 7 s on 4 vCPUs (Intel Xeon).", "r²SCAN single point with band energies, 2 runs (18 atoms, 75 k-points): 4 s (bands at 10 k-points) and 10 s (bands at 55 k-points) on 4 vCPUs (Intel Xeon).", "Together these used 3.7 vCPU-minutes."]}}